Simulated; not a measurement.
{"formula": "Fe2Ni5Al", "space_group": "I4/mmm", "property": "orbital make-up of the electronic states", "method": {"name": "r²SCAN, with Löwdin's projections of the states", "program": "our DFT code", "known_error": "In our tests on 61 crystals, our DFT code and VASP agreed within 0.05 eV on a centre and 1 point on a share nine times in ten, but another choice of orbitals often changes a share by 10 to 60% of itself, and typically moves a centre by 0.1 eV, or by 0.3 for an early metal's d and 0.7 for a metal's p."}, "notes": ["Our DFT code projects the states on free atoms' orbitals, made orthogonal by Löwdin's method, and our own script averages over energy, so counts and shares are approximate.", "A shell's centre is the mean energy of the middle 80% of its filled states, over all its element's atoms, and its marks are the means around their 10% and 90% points. Its count includes its share of the bonds, so a formally empty shell has one too.", "Energies are from the Fermi level, and states are counted down to −12 eV, or −17 for Al 3p. A shell may have gaps between its marks, so its centre is a mean and needn't be a level. Weight in a distant band can pull a mark far out, and the centre too.", "Densities of states are of both spins, and are converged to about 5%, except beside narrow peaks and in dips. Those at the Fermi level are averaged over about 0.1 eV, so beside a steep edge they take in its tail.", "The rest of the states lies in shells that aren't named, such as most elements' outer s, or in no orbital, as between the atoms. Most metals' empty p shells aren't projected on, so their neighbours' counts and shares take in part of that weight.", "The remaining notes are on the crystal's structure and ground state.", "r²SCAN puts the magnetic metals Cr, Fe and Co too low in energy beside many of their compounds, so one that has been made can seem unstable, most of all where that element is among its competing phases.", "r²SCAN can give a metal moments that are too large, or that the real one lacks, and can choose the wrong order."], "values": {"filled_shells": {"Fe 3d": {"electrons_per_atom": 6.7, "centre_eV": -3.09, "lower_mark_eV": -5.1, "upper_mark_eV": -0.9}, "Ni 3d": {"electrons_per_atom": 8.9, "centre_eV": -2.19, "lower_mark_eV": -4.0, "upper_mark_eV": -0.8}, "Al 3p": {"electrons_per_atom": 2.6, "centre_eV": -4.31, "lower_mark_eV": -7.3, "upper_mark_eV": -1.4}}, "states_at_the_fermi_level_per_eV_per_atom": 0.6, "mean_states_per_eV_per_atom_in_ranges_from_the_fermi_level": {"−1.5 to 0 eV": 1.54, "−0.3 to 0 eV": 0.65, "0 to 0.3 eV": 0.56, "0 to 1.5 eV": 0.61}, "shares_at_the_fermi_level_percent": {"Ni 3d": 61, "Fe 3d": 21, "Al 3p": 5, "the rest": 13}, "states_at_the_fermi_level_per_eV_per_atom_of_its_element": {"Fe 3d": 0.52, "Ni 3d": 0.59, "Al 3p": 0.24}}, "structure": {"cell": {"a": 3.554, "c": 14.037}, "sites": [["Fe", "4e", 0, 0, 0.2516], ["Ni", "2a", 0, 0, 0], ["Ni", "8g", 0, 0.5, 0.1251], ["Al", "2b", 0, 0, 0.5]], "relaxed_in": "r²SCAN", "starting_structure": "a calculated one from the Alexandria database"}, "ground_state": {"method": "r²SCAN", "program": "our DFT code", "energy_above_hull_meV_per_atom": 23, "magnetic_order": "ferromagnetic"}, "notes_on_the_results": {"notes": ["Within 1.5 eV of the Fermi level the density of states, per eV and atom and averaged over about 0.1 eV, is highest (2.71) at −1.35 eV. Within 1.5 eV of the Fermi level it is lowest (0.44) at +1.15 eV."]}, "run_times": {"this_property": ["Our DFT code, r²SCAN single point with density of states (8 atoms, 10×10×10 k-mesh, 19×19×19 k-mesh for the density of states, spin-polarised): 53 s on 16 vCPUs (AMD EPYC)."]}}